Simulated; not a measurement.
{"formula": "SrPd3P", "space_group": "P4/nmm", "property": "plasma frequency and Fermi velocity", "method": {"name": "r²SCAN", "program": "The DFT code and BoltzTraP2 26.3.1", "known_error": "In our tests on 28 metals, its plasma frequencies missed the measured ones by 13% in the median and were mostly too high, most of all in the magnets Fe and FeSn, at 1.7 and 2.6 times the measured."}, "notes": ["BoltzTraP2 interpolated the bands from 273 irreducible k-points. The sums over the Fermi surface are at 300 K, without spin–orbit coupling. The plasma frequency is Drude's, unscreened. All electrons are taken to have one mean free path λ, which isn't calculated. Correlations that make electrons heavier are left out."], "structure": {"origin_choice": 2, "cell": {"a": 5.92, "c": 5.298}, "sites": [["Sr", "2a", 0.75, 0.25, 0], ["Pd", "2c", 0.25, 0.25, 0.1485], ["Pd", "4e", 0, 0, 0.5], ["P", "2c", 0.25, 0.25, 0.7157]], "relaxed_in": "r²SCAN", "starting_structure": "a calculated one, made by putting other elements into a structure from the Materials Project or the Crystallography Open Database and relaxing it with the learned potential PET-OMat"}, "values": {"plasma_frequency_eV": 3.29, "rms_fermi_velocity_1e5_m_per_s": 4.11, "resistivity_times_mean_free_path_1e-16_ohm_m2": 20.3, "lowest_plasma_frequency_eV": 3.24, "highest_plasma_frequency_eV": 3.39, "resistivity_times_mean_free_path_along_best_axis_1e-16_ohm_m2": 16.7, "resistivity_times_mean_free_path_along_worst_axis_1e-16_ohm_m2": 22.8}, "ground_state": {"method": "r²SCAN", "program": "dft", "energy_above_hull_meV_per_atom": 12, "magnetic_order": "none"}, "notes_on_the_results": {"notes": ["The plasma frequency is 3.24 eV in the ab plane and 3.39 along c, with a root mean square of 3.29. On their own k-mesh, these sums have 0.46 states per eV and atom at the Fermi level.", "The resistivity times λ is 22.8 × 10⁻¹⁶ Ω m² in the ab plane and 16.7 along c, with a harmonic mean of 20.3.", "The remaining notes are on the crystal's structure and ground state.", "The crystal lies 12 meV per atom above another structure of this formula, one from OQMD in space group I4_1md."]}, "run_times": {"this_property": ["r²SCAN single point with band energies (10 atoms, 250 k-points, bands at 54 k-points): 20 s on 4 vCPUs (AMD EPYC).", "r²SCAN single point with band energies, 4 runs (10 atoms, 250 k-points): from 11 s (bands at 273 k-points) to 13 s (bands at 320 k-points) on 16 vCPUs (AMD EPYC), summing to 47 s.", "BoltzTraP2, band interpolation and Boltzmann transport, 3 runs (10 atoms, 6 bands): from 4 s (54 irreducible k-points) to 5 s (273 irreducible k-points) on 4 vCPUs (AMD EPYC), summing to 14 s.", "Together these used 15 vCPU-minutes."]}}